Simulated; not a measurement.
{"formula": "TiFe2Co3", "space_group": "Cmmm", "property": "Bader charges", "method": {"name": "r²SCAN, with Bader's analysis of the density", "program": "our DFT code", "known_error": "In our tests on over 100 crystals, our DFT code's and VASP's mean charges of an element differed by 0.01 e in the median, and by about 0.3 e at most, in perchlorates, where our DFT code's match a calculation with all the electrons."}, "notes": ["Sites are numbered by element in the order of the structure's list, and are given only where an element's atoms differ by 0.05 e or more.", "A Bader charge is not an oxidation state: in a salt it's usually smaller, and in an alloy it also counts how the atoms share the space.", "Our own script averages the atoms' charges, and gives any maximum of the density on a bond between two like atoms of a non-metal or metalloid to those atoms.", "Electrons between the atoms, as in an electride, count as an atom's unless the density has a maximum there.", "The remaining notes are on the crystal's structure and ground state.", "r²SCAN puts the magnetic metals Cr, Fe and Co too low in energy beside many of their compounds, so one that has been made can seem unstable, most of all where that element is among its competing phases.", "r²SCAN can give a metal moments that are too large, or that the real one lacks, and can choose the wrong order."], "structure": {"cell": {"a": 4.085, "b": 12.296, "c": 5.765}, "sites": [["Ti", "4i", 0, 0.3367, 0], ["Fe", "2a", 0, 0, 0], ["Fe", "2d", 0, 0, 0.5], ["Fe", "4j", 0, 0.3313, 0.5], ["Co", "4l", 0, 0.5, 0.2595], ["Co", "8n", 0, 0.1648, 0.258]], "relaxed_in": "r²SCAN", "starting_structure": "a calculated one from the Alexandria database"}, "values": {"mean_charges_e": {"Ti": 1.35, "Fe": 0.22, "Co": -0.6}, "charges_of_unlike_sites_e": {"Fe1": 0.14, "Fe2": 0.3, "Fe3": 0.21, "Co1": -0.51, "Co2": -0.64}, "mean_basin_volumes_Å3": {"Ti": 9.3, "Fe": 11.5, "Co": 13.4}}, "ground_state": {"method": "r²SCAN", "program": "our DFT code", "energy_above_hull_meV_per_atom": 19, "magnetic_order": "ferromagnetic"}, "run_times": {"this_property": ["Our DFT code, r²SCAN single point with Bader charges (12 atoms, 576 k-points, spin-polarised): 76 s on 16 vCPUs (Intel Xeon)."]}}